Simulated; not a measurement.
{"series": "the dangling bonds of one stack, in a stack of SiO₂ on Si(111) (model 2)", "what_changes": "its site", "about": "These values are gathered from the members' own records, and the series may have further members that aren't given here. A pair of members is compared in the methods that have both. The methods disagree on it if two put it in opposite orders, each by more than any stated margin, and it's otherwise too close to tell if one is within that margin. Signs are counted likewise. A percentage is null where the mean size is within the margin. Agreement between methods doesn't show that they're right.", "quantities": [{"quantity": "the level 0/−1, in eV over the valence edge of Si", "methods_and_checks": ["Plane-wave PAW DFT, with waves that fade out about a cutoff of 510 eV and end at 561, the one k-point (¼, ¼, ¼) and 0.01 eV of Gaussian smearing. The meta-GGA r²SCAN and the screened hybrid HSE06 each relaxed all the atoms, at a fixed lattice. Each cell is a periodic stack of 200 to 350 atoms or so, and a charge's images are corrected for in a model of layered dielectrics. Each charge has the lowest form that a search found near that site with the charge kept at the defect. Where a level lies outside the stack's gap, one of its charges is only metastable, and may lie several eV over a form that gives its carrier to the bands. A layer's band edges are calculated apart, in the same functional on a k-mesh, and lined up by the potential at its inner atoms. They are the bulk material's, and lack a thin layer's confinement, though a monolayer's are those of the lone sheet. A crystal's have r²SCAN's shift from spin–orbit coupling, which nothing else has, and a glass's lie in the tails of its bands. Against 10 measured levels of dangling bonds at Si and SiC under SiO₂, HSE06 was 0.58 eV off on average (28% of the gap). That failed our check, as it did no better between like cases than predicting no change. On Si its +1/0 levels were on average 0.31 eV too low (28%), and its 0/−1 levels 0.13 eV too high (12%). On SiC those of a C adatom over a second-layer C, which may not be the measured centre, were 2.01 eV too high (62%). Against 46 measured levels of main-group defects in bulk crystals, placed in the middle of such stacks' channels, HSE06 gave a value for 43, and was 0.13 eV off on average (7% of the gap). That missed our marks, but beat predicting no change between like cases. Against 24 measured levels of transition metals placed likewise, HSE06 was 0.18 eV off on average (13% of the gap). That passed our check. Against 9 measured levels in insulators, which are less surely assigned, HSE06 gave a value for 7, and was 0.54 eV off on average (8% of the insulator's calculated gap), mostly too low. That missed our marks, but beat predicting no change between like cases. Against 36 measured valence offsets at insulators, HSE06 was 0.73 eV off on average (36% of their size), mostly too low. That missed our marks, but beat predicting no change between like cases. HSE06's isotropic hyperfine couplings were a median of 22% from 9 measured ones. That missed our marks, but beat predicting no change between like cases."], "members": [{"member": "a dangling bond on O, backed by one Si, 0.7 Å into the amorphous SiO₂ from interface 2, Si(111) under SiO₂ (at H150)", "HSE06": 0.25, "HISS": 0.33, "TASK": 0.1, "r²SCAN": 0.16}, {"member": "a dangling bond on Si, backed by three O, 1.2 Å into the amorphous SiO₂ from interface 1, Si(111) under SiO₂ (at H148)", "note": "In r²SCAN charge −1 lies 0.31 eV lower, by its relaxation alone, once the defect has moved to a site nearby, which isn't counted here. In charge +1 the atoms ended in different forms in HSE06 and r²SCAN, so part of their difference is one of structure.", "HSE06": 1.57, "HISS": 1.96, "TASK": 1.63, "r²SCAN": 1.3}, {"member": "a dangling bond on Si, backed by three Si (a centre of the Pb family), 1.1 Å into the Si from interface 2, Si(111) under SiO₂ (at H146)", "HSE06": 0.99, "HISS": 1.33, "TASK": 0.7, "r²SCAN": 0.74}, {"member": "a dangling bond on Si, backed by three Si (a centre of the Pb family), 1.6 Å into the Si from interface 1, Si(111) under SiO₂ (at H145)", "HSE06": 0.94, "HISS": 1.28, "TASK": 0.63, "r²SCAN": 0.68}], "agreement": {"margin": 0.05, "HISS against HSE06": {"on_each_member's_sign": {"agree": 4, "disagree": 0}, "on_each_pair's_order": {"agree": 5, "disagree": 0, "too_close_to_tell": 1}, "mean_difference": 0.288, "mean_absolute_difference_as_percent_of_the_mean_size": 30.7, "mean_absolute_difference_in_changes_between_members_as_percent_of_their_mean_size": 23.2}, "TASK against HSE06": {"on_each_member's_sign": {"agree": 4, "disagree": 0}, "on_each_pair's_order": {"agree": 5, "disagree": 0, "too_close_to_tell": 1}, "mean_difference": -0.173, "mean_absolute_difference_as_percent_of_the_mean_size": 21.6, "mean_absolute_difference_in_changes_between_members_as_percent_of_their_mean_size": 31.2}, "r²SCAN against HSE06": {"on_each_member's_sign": {"agree": 4, "disagree": 0}, "on_each_pair's_order": {"agree": 5, "disagree": 0, "too_close_to_tell": 1}, "mean_difference": -0.217, "mean_absolute_difference_as_percent_of_the_mean_size": 23.2, "mean_absolute_difference_in_changes_between_members_as_percent_of_their_mean_size": 13.7}}}, {"quantity": "the formation energy of charge 0, in eV, from the site with its H, with atoms exchanged with their elements", "methods_and_checks": ["Plane-wave PAW DFT, with waves that fade out about a cutoff of 510 eV and end at 561, the one k-point (¼, ¼, ¼) and 0.01 eV of Gaussian smearing. The meta-GGA r²SCAN and the screened hybrid HSE06 each relaxed all the atoms, at a fixed lattice. Each cell is a periodic stack of 200 to 350 atoms or so, and a charge's images are corrected for in a model of layered dielectrics. Each charge has the lowest form that a search found near that site with the charge kept at the defect. Where a level lies outside the stack's gap, one of its charges is only metastable, and may lie several eV over a form that gives its carrier to the bands. A layer's band edges are calculated apart, in the same functional on a k-mesh, and lined up by the potential at its inner atoms. They are the bulk material's, and lack a thin layer's confinement, though a monolayer's are those of the lone sheet. A crystal's have r²SCAN's shift from spin–orbit coupling, which nothing else has, and a glass's lie in the tails of its bands. Against 10 measured levels of dangling bonds at Si and SiC under SiO₂, HSE06 was 0.58 eV off on average (28% of the gap). That failed our check, as it did no better between like cases than predicting no change. On Si its +1/0 levels were on average 0.31 eV too low (28%), and its 0/−1 levels 0.13 eV too high (12%). On SiC those of a C adatom over a second-layer C, which may not be the measured centre, were 2.01 eV too high (62%). Against 46 measured levels of main-group defects in bulk crystals, placed in the middle of such stacks' channels, HSE06 gave a value for 43, and was 0.13 eV off on average (7% of the gap). That missed our marks, but beat predicting no change between like cases. Against 24 measured levels of transition metals placed likewise, HSE06 was 0.18 eV off on average (13% of the gap). That passed our check. Against 9 measured levels in insulators, which are less surely assigned, HSE06 gave a value for 7, and was 0.54 eV off on average (8% of the insulator's calculated gap), mostly too low. That missed our marks, but beat predicting no change between like cases. Against 36 measured valence offsets at insulators, HSE06 was 0.73 eV off on average (36% of their size), mostly too low. That missed our marks, but beat predicting no change between like cases. HSE06's isotropic hyperfine couplings were a median of 22% from 9 measured ones. That missed our marks, but beat predicting no change between like cases."], "members": [{"member": "a dangling bond on O, backed by one Si, 0.7 Å into the amorphous SiO₂ from interface 2, Si(111) under SiO₂ (at H150)", "HSE06": 2.37, "HISS": 2.64, "r²SCAN": 2.01}, {"member": "a dangling bond on Si, backed by three O, 1.2 Å into the amorphous SiO₂ from interface 1, Si(111) under SiO₂ (at H148)", "note": "In r²SCAN charge −1 lies 0.31 eV lower, by its relaxation alone, once the defect has moved to a site nearby, which isn't counted here. In charge +1 the atoms ended in different forms in HSE06 and r²SCAN, so part of their difference is one of structure.", "HSE06": 1.96, "HISS": 2.03, "r²SCAN": 1.9}, {"member": "a dangling bond on Si, backed by three Si (a centre of the Pb family), 1.1 Å into the Si from interface 2, Si(111) under SiO₂ (at H146)", "HSE06": 1.18, "HISS": 1.23, "r²SCAN": 1.12}, {"member": "a dangling bond on Si, backed by three Si (a centre of the Pb family), 1.6 Å into the Si from interface 1, Si(111) under SiO₂ (at H145)", "HSE06": 1.21, "HISS": 1.26, "r²SCAN": 1.15}], "agreement": {"margin": 0.05, "all methods": {"on_each_member's_sign": {"agree": 4, "disagree": 0}, "on_each_pair's_order": {"agree": 5, "disagree": 0, "too_close_to_tell": 1}}, "HISS against HSE06": {"on_each_member's_sign": {"agree": 4, "disagree": 0}, "on_each_pair's_order": {"agree": 5, "disagree": 0, "too_close_to_tell": 1}, "mean_difference": 0.11, "mean_absolute_difference_as_percent_of_the_mean_size": 6.5, "mean_absolute_difference_in_changes_between_members_as_percent_of_their_mean_size": 15.7}, "r²SCAN against HSE06": {"on_each_member's_sign": {"agree": 4, "disagree": 0}, "on_each_pair's_order": {"agree": 5, "disagree": 0, "too_close_to_tell": 1}, "mean_difference": -0.135, "mean_absolute_difference_as_percent_of_the_mean_size": 8.0, "mean_absolute_difference_in_changes_between_members_as_percent_of_their_mean_size": 20.8}}}, {"quantity": "the formation energy of charge −1, in eV, from the site with its H, with atoms exchanged with their elements and the Fermi level at the valence edge of Si", "methods_and_checks": ["Plane-wave PAW DFT, with waves that fade out about a cutoff of 510 eV and end at 561, the one k-point (¼, ¼, ¼) and 0.01 eV of Gaussian smearing. The meta-GGA r²SCAN and the screened hybrid HSE06 each relaxed all the atoms, at a fixed lattice. Each cell is a periodic stack of 200 to 350 atoms or so, and a charge's images are corrected for in a model of layered dielectrics. Each charge has the lowest form that a search found near that site with the charge kept at the defect. Where a level lies outside the stack's gap, one of its charges is only metastable, and may lie several eV over a form that gives its carrier to the bands. A layer's band edges are calculated apart, in the same functional on a k-mesh, and lined up by the potential at its inner atoms. They are the bulk material's, and lack a thin layer's confinement, though a monolayer's are those of the lone sheet. A crystal's have r²SCAN's shift from spin–orbit coupling, which nothing else has, and a glass's lie in the tails of its bands. Against 10 measured levels of dangling bonds at Si and SiC under SiO₂, HSE06 was 0.58 eV off on average (28% of the gap). That failed our check, as it did no better between like cases than predicting no change. On Si its +1/0 levels were on average 0.31 eV too low (28%), and its 0/−1 levels 0.13 eV too high (12%). On SiC those of a C adatom over a second-layer C, which may not be the measured centre, were 2.01 eV too high (62%). Against 46 measured levels of main-group defects in bulk crystals, placed in the middle of such stacks' channels, HSE06 gave a value for 43, and was 0.13 eV off on average (7% of the gap). That missed our marks, but beat predicting no change between like cases. Against 24 measured levels of transition metals placed likewise, HSE06 was 0.18 eV off on average (13% of the gap). That passed our check. Against 9 measured levels in insulators, which are less surely assigned, HSE06 gave a value for 7, and was 0.54 eV off on average (8% of the insulator's calculated gap), mostly too low. That missed our marks, but beat predicting no change between like cases. Against 36 measured valence offsets at insulators, HSE06 was 0.73 eV off on average (36% of their size), mostly too low. That missed our marks, but beat predicting no change between like cases. HSE06's isotropic hyperfine couplings were a median of 22% from 9 measured ones. That missed our marks, but beat predicting no change between like cases."], "members": [{"member": "a dangling bond on O, backed by one Si, 0.7 Å into the amorphous SiO₂ from interface 2, Si(111) under SiO₂ (at H150)", "HSE06": 2.62, "HISS": 2.97, "r²SCAN": 2.17}, {"member": "a dangling bond on Si, backed by three O, 1.2 Å into the amorphous SiO₂ from interface 1, Si(111) under SiO₂ (at H148)", "note": "In r²SCAN charge −1 lies 0.31 eV lower, by its relaxation alone, once the defect has moved to a site nearby, which isn't counted here. In charge +1 the atoms ended in different forms in HSE06 and r²SCAN, so part of their difference is one of structure.", "HSE06": 3.52, "HISS": 3.99, "r²SCAN": 3.21}, {"member": "a dangling bond on Si, backed by three Si (a centre of the Pb family), 1.1 Å into the Si from interface 2, Si(111) under SiO₂ (at H146)", "HSE06": 2.17, "HISS": 2.56, "r²SCAN": 1.86}, {"member": "a dangling bond on Si, backed by three Si (a centre of the Pb family), 1.6 Å into the Si from interface 1, Si(111) under SiO₂ (at H145)", "HSE06": 2.14, "HISS": 2.54, "r²SCAN": 1.83}], "agreement": {"margin": 0.05, "all methods": {"on_each_member's_sign": {"agree": 4, "disagree": 0}, "on_each_pair's_order": {"agree": 5, "disagree": 0, "too_close_to_tell": 1}}, "HISS against HSE06": {"on_each_member's_sign": {"agree": 4, "disagree": 0}, "on_each_pair's_order": {"agree": 5, "disagree": 0, "too_close_to_tell": 1}, "mean_difference": 0.403, "mean_absolute_difference_as_percent_of_the_mean_size": 15.4, "mean_absolute_difference_in_changes_between_members_as_percent_of_their_mean_size": 8.1}, "r²SCAN against HSE06": {"on_each_member's_sign": {"agree": 4, "disagree": 0}, "on_each_pair's_order": {"agree": 5, "disagree": 0, "too_close_to_tell": 1}, "mean_difference": -0.345, "mean_absolute_difference_as_percent_of_the_mean_size": 13.2, "mean_absolute_difference_in_changes_between_members_as_percent_of_their_mean_size": 9.2}}}, {"quantity": "the level +1/0, in eV over the valence edge of Si", "methods_and_checks": ["Plane-wave PAW DFT, with waves that fade out about a cutoff of 510 eV and end at 561, the one k-point (¼, ¼, ¼) and 0.01 eV of Gaussian smearing. The meta-GGA r²SCAN and the screened hybrid HSE06 each relaxed all the atoms, at a fixed lattice. Each cell is a periodic stack of 200 to 350 atoms or so, and a charge's images are corrected for in a model of layered dielectrics. Each charge has the lowest form that a search found near that site with the charge kept at the defect. Where a level lies outside the stack's gap, one of its charges is only metastable, and may lie several eV over a form that gives its carrier to the bands. A layer's band edges are calculated apart, in the same functional on a k-mesh, and lined up by the potential at its inner atoms. They are the bulk material's, and lack a thin layer's confinement, though a monolayer's are those of the lone sheet. A crystal's have r²SCAN's shift from spin–orbit coupling, which nothing else has, and a glass's lie in the tails of its bands. Against 10 measured levels of dangling bonds at Si and SiC under SiO₂, HSE06 was 0.58 eV off on average (28% of the gap). That failed our check, as it did no better between like cases than predicting no change. On Si its +1/0 levels were on average 0.31 eV too low (28%), and its 0/−1 levels 0.13 eV too high (12%). On SiC those of a C adatom over a second-layer C, which may not be the measured centre, were 2.01 eV too high (62%). Against 46 measured levels of main-group defects in bulk crystals, placed in the middle of such stacks' channels, HSE06 gave a value for 43, and was 0.13 eV off on average (7% of the gap). That missed our marks, but beat predicting no change between like cases. Against 24 measured levels of transition metals placed likewise, HSE06 was 0.18 eV off on average (13% of the gap). That passed our check. Against 9 measured levels in insulators, which are less surely assigned, HSE06 gave a value for 7, and was 0.54 eV off on average (8% of the insulator's calculated gap), mostly too low. That missed our marks, but beat predicting no change between like cases. Against 36 measured valence offsets at insulators, HSE06 was 0.73 eV off on average (36% of their size), mostly too low. That missed our marks, but beat predicting no change between like cases. HSE06's isotropic hyperfine couplings were a median of 22% from 9 measured ones. That missed our marks, but beat predicting no change between like cases."], "members": [{"member": "a dangling bond on Si, backed by three O, 1.2 Å into the amorphous SiO₂ from interface 1, Si(111) under SiO₂ (at H148)", "note": "In r²SCAN charge −1 lies 0.31 eV lower, by its relaxation alone, once the defect has moved to a site nearby, which isn't counted here. In charge +1 the atoms ended in different forms in HSE06 and r²SCAN, so part of their difference is one of structure.", "TASK": -0.3, "r²SCAN": -0.04}, {"member": "a dangling bond on Si, backed by three Si (a centre of the Pb family), 1.1 Å into the Si from interface 2, Si(111) under SiO₂ (at H146)", "HSE06": 0.14, "HISS": 0.23, "TASK": -0.22, "r²SCAN": -0.11}, {"member": "a dangling bond on Si, backed by three Si (a centre of the Pb family), 1.6 Å into the Si from interface 1, Si(111) under SiO₂ (at H145)", "HSE06": 0.06, "HISS": 0.16, "TASK": -0.31, "r²SCAN": -0.19}]}, {"quantity": "the formation energy of charge +1, in eV, from the site with its H, with atoms exchanged with their elements and the Fermi level at the valence edge of Si", "methods_and_checks": ["Plane-wave PAW DFT, with waves that fade out about a cutoff of 510 eV and end at 561, the one k-point (¼, ¼, ¼) and 0.01 eV of Gaussian smearing. The meta-GGA r²SCAN and the screened hybrid HSE06 each relaxed all the atoms, at a fixed lattice. Each cell is a periodic stack of 200 to 350 atoms or so, and a charge's images are corrected for in a model of layered dielectrics. Each charge has the lowest form that a search found near that site with the charge kept at the defect. Where a level lies outside the stack's gap, one of its charges is only metastable, and may lie several eV over a form that gives its carrier to the bands. A layer's band edges are calculated apart, in the same functional on a k-mesh, and lined up by the potential at its inner atoms. They are the bulk material's, and lack a thin layer's confinement, though a monolayer's are those of the lone sheet. A crystal's have r²SCAN's shift from spin–orbit coupling, which nothing else has, and a glass's lie in the tails of its bands. Against 10 measured levels of dangling bonds at Si and SiC under SiO₂, HSE06 was 0.58 eV off on average (28% of the gap). That failed our check, as it did no better between like cases than predicting no change. On Si its +1/0 levels were on average 0.31 eV too low (28%), and its 0/−1 levels 0.13 eV too high (12%). On SiC those of a C adatom over a second-layer C, which may not be the measured centre, were 2.01 eV too high (62%). Against 46 measured levels of main-group defects in bulk crystals, placed in the middle of such stacks' channels, HSE06 gave a value for 43, and was 0.13 eV off on average (7% of the gap). That missed our marks, but beat predicting no change between like cases. Against 24 measured levels of transition metals placed likewise, HSE06 was 0.18 eV off on average (13% of the gap). That passed our check. Against 9 measured levels in insulators, which are less surely assigned, HSE06 gave a value for 7, and was 0.54 eV off on average (8% of the insulator's calculated gap), mostly too low. That missed our marks, but beat predicting no change between like cases. Against 36 measured valence offsets at insulators, HSE06 was 0.73 eV off on average (36% of their size), mostly too low. That missed our marks, but beat predicting no change between like cases. HSE06's isotropic hyperfine couplings were a median of 22% from 9 measured ones. That missed our marks, but beat predicting no change between like cases."], "members": [{"member": "a dangling bond on Si, backed by three O, 1.2 Å into the amorphous SiO₂ from interface 1, Si(111) under SiO₂ (at H148)", "note": "In r²SCAN charge −1 lies 0.31 eV lower, by its relaxation alone, once the defect has moved to a site nearby, which isn't counted here. In charge +1 the atoms ended in different forms in HSE06 and r²SCAN, so part of their difference is one of structure.", "HSE06": 1.68, "HISS": 1.6, "r²SCAN": 1.94}, {"member": "a dangling bond on Si, backed by three Si (a centre of the Pb family), 1.1 Å into the Si from interface 2, Si(111) under SiO₂ (at H146)", "HSE06": 1.04, "HISS": 1.0, "r²SCAN": 1.23}, {"member": "a dangling bond on Si, backed by three Si (a centre of the Pb family), 1.6 Å into the Si from interface 1, Si(111) under SiO₂ (at H145)", "HSE06": 1.14, "HISS": 1.1, "r²SCAN": 1.34}], "agreement": {"margin": 0.05, "all methods": {"on_each_member's_sign": {"agree": 3, "disagree": 0}, "on_each_pair's_order": {"agree": 3, "disagree": 0}}, "HISS against HSE06": {"on_each_member's_sign": {"agree": 3, "disagree": 0}, "on_each_pair's_order": {"agree": 3, "disagree": 0}, "mean_difference": -0.0533, "mean_absolute_difference_as_percent_of_the_mean_size": 4.1, "mean_absolute_difference_in_changes_between_members_as_percent_of_their_mean_size": 6.3}, "r²SCAN against HSE06": {"on_each_member's_sign": {"agree": 3, "disagree": 0}, "on_each_pair's_order": {"agree": 3, "disagree": 0}, "mean_difference": 0.217, "mean_absolute_difference_as_percent_of_the_mean_size": 16.8, "mean_absolute_difference_in_changes_between_members_as_percent_of_their_mean_size": 10.9}}}]}